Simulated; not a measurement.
{"fragment": "AlI3", "formula": "AlI3", "covered_by": "I*, 10 in the cell, or 6.8 a nm²", "face": "θ-CuAl₂(001)", "about": "Part of a network of reactions for the thermal atomic layer deposition of CuAl2 on itself. The slab was cut from the crystal at rev-vdW-DF2's lattice (a = 6.044, c = 4.870 Å), and is 7.1 Å thick, with its lowest 55% of atoms held and Al outermost. In rev-vdW-DF2 it had the lowest surface energy of 29 endings of 9 low-index faces that aren't polar, each in its smallest cell, at chemical potentials midway between those of the film's equilibria with its two neighbouring solids. In rev-vdW-DF2's tests of this slab with Cl, CO and an adatom, a finer k-mesh than the energies' moved an energy of adsorption by up to 0.07 eV (5.8%), a wider cell (where the site was the same) by 0.02 eV (1.8%), and more held layers by 0.10 eV (8.0%), where the percentages are of those energies' mean size. The film is taken to be this form of the crystal, though it may grow in another, or be amorphous.", "method": "Plane-wave PAW DFT in our DFT code. rev-vdW-DF2 made the structures and vibrations, from starts that learned potentials proposed, and r²SCAN+rVV10, optB88-vdW and RPBE are single points on those structures. optB88-vdW is close kin to rev-vdW-DF2, so their agreement shows little. RPBE has no dispersion, so it binds large fragments too weakly, to the slab and to each other. A star marks what is adsorbed. Energies are electronic, with no zero-point energy unless they say so. PET-MAD ran with D3 dispersion. The slab is Al64Cu24, with its lowest 48 atoms held, in a cell of 1.46 nm² by 27.5 Å, with a dipole correction. Its k-mesh is 3×3 for structures and 3×3 for energies, which are extrapolated from a Gaussian smearing of 0.2 eV. Each energy had a search for lower electronic states. rev-vdW-DF2's also tested for a magnet, and the other methods have spin only where it found one. In a bond or a structure the slab's atoms are marked (s) and the layer's (l), and z is from the slab's highest atom under the layer alone. Atoms count as bonded within 1.22 times the sum of their covalent radii plus 0.1 Å, and hollows of different stacking aren't told apart. Wavenumbers are with the slab held still, so by the reduced mass the stretch of a bond to one of its atoms is too low, by up to about half where that atom is much the lighter. The layer is held still too, so the stretch of a heavy atom's bond to one of its light atoms can be several times too low. The layer's copies are spectators, and whatever the equation names is added to them. Every structure has that same count, which stay whole on the slab but are arranged anew, and its energy is taken against the layer alone, as its own search arranged it, which needn't be the lowest way. What is added can squeeze the spectators into the rest of a small cell, which can cost more than on a wide face at this coverage. Only a metal atom that is added, bare or in a complex, may bond to spectators, and not if one of its ligands is their like. Any other bond to one counts as another species, and so as another step. Whether such a layer would form, or last at a process's temperature, isn't tested here.", "the_layer_alone_in_rev-vdW-DF2": {"copies_by_their_bonds": {"I to 1 Al": 5, "I to 2 Al": 3, "I to 3 Al": 2}}, "known_errors": ["Against 9 binding energies of H, O and small molecules on Ru, Rh and Ir, derived from measurements, the mean absolute error was 0.33 eV (29% of the mean size) in rev-vdW-DF2, 0.49 (43%) in r²SCAN+rVV10, 0.33 (29%) in optB88-vdW and 0.29 (25%) in RPBE. In rev-vdW-DF2, all of them were too strong. RPBE's error is mostly that of NH₃ and two alkanes, which it binds too weakly or not at all. In rev-vdW-DF2, 7 differences between them of over 0.2 eV (0.61 on average) were 25% off, and 100% had the right sign. So rev-vdW-DF2 missed our pass mark (0.2 eV and 25%, with differences under 50% off and 85% right in sign). Trends between faces are barely tested. No measured case had a halogen, a precursor or a large ligand, or was on Mo or a compound.", "In all 26 whole reactions that were checked against tabulated enthalpies (of metal halides, carbonyls and RuO₄), all four methods put the way from the gaseous precursor to the film too far uphill, by a mean 1.6 to 1.9 eV a molecule (47% to 57% of the mean size). Their spread doesn't show this error, and how it's shared among the steps is unknown.", "That check is of clean faces. Among spectators only two values were checked, water's binding among O on Ru and CO's barrier to burning among O on Rh (with 0.44 of a layer, against the measured 0.5), and the mean absolute error was 0.18 eV (20% of the mean size) in rev-vdW-DF2, 0.33 (37%) in r²SCAN+rVV10, 0.18 (21%) in optB88-vdW and 0.27 (30%) in RPBE. These are too few for a pass.", "A lower arrangement may exist. A fragment that is no step's reactant has seldom had such a start.", "Of 161 random states and tops on covered faces, a search twice as long from another seed found one lower by over 0.1 eV for 29 (18%), by 1.12 eV at most, and only a higher one for 25. It found one for 1 of the 2 that had none.", "In 14 random cases with no spin in the narrower cells, VASP's r²SCAN+rVV10 gave the saddles' heights over their two ends within 0.008 eV of this program's on average (1.0% of their mean size), and 0.04 eV at worst."], "search": "The learned potential PET-MAD relaxed 112 starts, and then 64 changes to the lowest. The starts brought the free molecule down onto the layer or into a hole in it, or took its poses from the clean face, so a lower form may lie behind a barrier. Some were set aside, as it bonded to a spectator (70 starts); a spectator rose out of contact with the slab (9 starts); two spectators came within bonding distance (8 starts); one of the slab's atoms left its site (3 starts). Another learned potential relaxed the lowest again. DFT relaxed 5 of the proposed structures.", "reaction": "AlI3(g) → AlI3*", "its_energy_eV": {"covered": {"rev-vdW-DF2": -0.52, "r²SCAN+rVV10": -0.55, "optB88-vdW": -0.68, "RPBE": 0.28, "range": "0.96 eV, 189% of their mean size (0.16 eV without RPBE)", "signs": "differ, but only by RPBE's"}, "clean": {"rev-vdW-DF2": -2.18, "r²SCAN+rVV10": -2.13, "optB88-vdW": -2.28, "RPBE": -1.3}}, "rise_from_the_clean_face_eV": {"rev-vdW-DF2": 1.66, "r²SCAN+rVV10": 1.58, "optB88-vdW": 1.59, "RPBE": 1.58, "range": "0.08 eV, 5% of their mean size (0.08 eV without RPBE)", "signs": "agree"}, "in_rev-vdW-DF2": {"bonded": "it lies clear of the slab", "bonded_on_the_clean_face": "Al to 1 Al; I to 1 Al (×2)", "bonds_to_the_slab_Å": "none, and the nearest contact is 5.74 Å", "own_bonds_Å": {"Al1–I2": 2.47, "Al1–I3": 2.46, "Al1–I4": 2.48}, "bader_charge_e": 0.02, "bader_charges_e": {"Al1": 2.03, "I2": -0.67, "I3": -0.67, "I4": -0.67}, "work_function_eV": {"the_layer_alone": 4.96, "with_it": 4.9}, "wavenumbers_cm-1": "8 11 13 22 24 27 61 61 123 153 400 412", "to_the_nearest_spectators_Å": ["Al1–I(l) 4.10", "I4–I(l) 4.12", "I3–I(l) 4.20"], "structure_Å": "Al1 0.00 0.00 5.58; I2 -1.03 2.24 5.46; I3 -1.38 -2.01 5.94; I4 2.46 -0.20 5.38; I(l) 0.81 1.19 1.73; I(l) 3.75 -1.33 1.64; I(l) -3.10 -3.72 2.51"}, "notes": ["AlI3* is bound differently on the clean face (Al to 1 Al; I to 1 Al (×2)), so the two faces' values are of unlike states."], "doubts": ["Some of these results are doubtful; see the notes after them."], "notes_on_the_results": {"doubts": ["AlI3*, with the layer, moves an atom of the slab by about 0.76 Å, so it doesn't simply lie on the face as that was cut.", "In rev-vdW-DF2 1 of 5 starts of AlI3* on the clean face didn't stay as they were. The lowest of those became AlI2* + I*, 0.08 eV above the given state, which may be short-lived."]}, "run_times": ["a search for a fragment's layers with the learned potential PET-MAD (104 atoms): 2,103 s on 16 vCPUs (AMD EPYC).", "anneals by molecular dynamics, and relaxations with a learned potential, and not DFT (98 atoms): 121 s on one shared H100.", "relaxations with a learned potential, and not DFT, 2 runs (98 to 102 atoms): 1 to 2 s each on one shared H100.", "rev-vdW-DF2 relaxation of a slab in our DFT code, 9 runs (98 to 102 atoms): 152 to 565 s each on 16 vCPUs (AMD EPYC, Intel Xeon).", "rev-vdW-DF2 single point on a slab in our DFT code, with a search for lower electronic states, 4 runs (98 to 102 atoms): 47 to 658 s each on 16 vCPUs (AMD EPYC, Intel Xeon).", "a search for a fragment's poses with the learned potential PET-MAD (92 atoms): 682 s on 16 vCPUs (AMD EPYC).", "a search for a fragment's poses among spectators with the learned potential PET-MAD (102 atoms): 1,459 s on 16 vCPUs (Intel Xeon).", "r²SCAN+rVV10 single point on a slab in our DFT code, with a search for lower electronic states, 2 runs (98 to 102 atoms): 124 to 171 s each on 16 vCPUs (AMD EPYC).", "optB88-vdW single point on a slab in our DFT code, with a search for lower electronic states, 2 runs (98 to 102 atoms): 41 to 54 s each on 16 vCPUs (AMD EPYC).", "RPBE single point on a slab in our DFT code, with a search for lower electronic states, 2 runs (98 to 102 atoms): 38 to 41 s each on 16 vCPUs (AMD EPYC).", "rev-vdW-DF2 force constants of an adsorbate by finite differences in our DFT code (102 atoms): 764 s on 16 vCPUs (AMD EPYC)."]}